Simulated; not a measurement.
{"formula": "Y10IrAl3", "space_group": "P6_3/mmc", "property": "electric field gradients and quadrupole couplings", "method": {"name": "r²SCAN", "program": "dft", "known_error": "These runs use's own PAW data, which differ from the ground state's."}, "notes": ["The gradients are for atoms at rest. Vzz is the tensor's principal value of largest size. A coupling is the size of eQVzz/h, for the isotope's tabulated quadrupole moment Q (Stone, IAEA, INDC(NDS)-0833, 2021). A site's number counts its element's sites in the structure's order.", "Spin–orbit coupling is left out, which can move the gradients at and beside Ir. In our tests it moved some heavy elements' by next to nothing, and Bi's in Bi₂Se₃ by over half."], "caution": "Some of these results are doubtful; see the notes after them.", "values": {"sites": {"Y1": {"Vzz_1e21_V_per_m2": -3.75, "asymmetry": 0.0}, "Y2": {"Vzz_1e21_V_per_m2": 1.76, "asymmetry": 0.71}, "Y3": {"Vzz_1e21_V_per_m2": -6.59, "asymmetry": 0.13}, "Ir": {"Vzz_1e21_V_per_m2": 40.0, "asymmetry": 0.0, "Vzz_axis": "along c", "isotope": "191Ir", "quadrupole_coupling_size_MHz": 789, "highest_NQR_line_MHz": 394}, "Al": {"Vzz_1e21_V_per_m2": -1.48, "asymmetry": 0.7, "isotope": "27Al", "quadrupole_coupling_size_MHz": 5.24, "highest_NQR_line_MHz": 1.46}}}, "structure": {"cell": {"a": 9.643, "c": 9.621}, "sites": [["Y", "2a", 0, 0, 0], ["Y", "6h", 0.541, 0.082, 0.25], ["Y", "12k", 0.2074, 0.4148, 0.0597], ["Ir", "2c", "1/3", "2/3", 0.25], ["Al", "6h", 0.8871, 0.7742, 0.25]], "relaxed_in": "r²SCAN", "starting_structure": "a calculated one from the Materials Cloud three-dimensional crystals database, as copied in the data set Massive Atomic Diversity"}, "ground_state": {"method": "r²SCAN", "program": "dft", "energy_above_hull_meV_per_atom": 8, "magnetic_order": "none"}, "notes_on_the_results": {"notes": ["By Löwdin's projections in the DFT code, Ir's d orbitals hold 8.11 electrons, and dxy + dx²−y² − (dxz + dyz)/2 − dz² is −0.02, with z along the axis of Vzz. These counts move charge from anions to cations, so they compare only between sites with like neighbours, and to about 0.03 electron. A positive imbalance makes Vzz more positive, but uneven p orbitals, which aren't counted, often outweigh it.", "The gradient at Ir is less sure than the known error says.", "At Y1, Y2, Y3 and Al, a coarser mesh of k-points may change the gradient by up to a quarter, or by 0.04 × 10²¹ V/m² where it is small."]}, "run_times": {"this_property": ["r²SCAN single point with electric field gradients (28 atoms, 162 k-points): 1.8 min on 4 vCPUs (Intel Xeon).", "r²SCAN single point with electric field gradients on a coarser k-mesh as a check (28 atoms, 5×5×5 k-mesh): 42 s on 4 vCPUs (Intel Xeon).", "r²SCAN single point (28 atoms, 5×5×5 k-mesh): 17 s on 16 vCPUs (AMD EPYC).", "Together these used 15 vCPU-minutes."]}}